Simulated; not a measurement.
{"formula": "ZnSe", "space_group": "F-43m", "property": "a dopant's or impurity's charge states, levels and formation energy", "of": {"defect": "In on Zn's site"}, "series": ["Guests on Zn's site in ZnSe (F-43m)", "In on Zn's site in different crystals"], "results": {"r²SCAN": {"method": {"name": "r²SCAN supercell at one k-point, searched from several starting structures in PBEsol, corrected for its size, and set against HSE06's band edges, with the energies of the states that are stable or nearly so from a larger supercell of 128 atoms", "program": "VASP 6.6.1 for the supercells and the alignment of the band edges, and our DFT code for the host's permittivities, gap in HSE06 and competing phases, with our own scripts for the search, the relaxations and the size correction", "known_error": "As it's run here, 16 levels of single donors were 0.12 eV from measured ones on average, or 39% of their mean depth. It gave no value for 4 more, which may be the harder ones. The tests of the method as it's run here weren't blind: the calculation, and our rules for which values count, were refined after results on those cases had been seen, though nothing was fitted to them. With earlier builds and no larger supercell, a blind test missed our pass mark on 20 donors, whose depths were 0.15 eV from measured ones on average (75% of the mean depth). Formation energies were checked only for 8 interstitial 3d metals in Si, and were 0.43 eV (16%) from measured ones on average, and mostly too low.", "formation_energies": "They are VASP's, all shifted by under 0.01 eV, which is our DFT code's difference from it on single points at a charge of +1, each with its own elements. That is because VASP's PAW files here are lighter."}, "values": {"host_band_gap_in_HSE06_eV": 2.42, "stable_charges": [1, 0], "transition_levels": [{"charges": "+1/0", "rests_on": "a hydrogen-like model with r²SCAN's band mass", "above_valence_band_eV": 2.4, "below_conduction_band_eV": 0.02, "kind": "shallow donor"}], "formation_energy_with_fermi_level_at_valence_band_top_eV": {"+1": -1.12, "0": 1.28, "-1": 4.06}, "formation_energy_with_fermi_level_in_mid_gap_eV": 0.09, "growth_for_these_energies": {"favours_the_defect": "most", "chemical_potentials_from_elements_at_0_K_eV": {"In": 0.0, "Zn": -0.34}, "in_equilibrium_with": ["solid InSe from the Materials Project"]}}, "bader_charges": {"method": "Bader's partition of r²SCAN's density in our DFT code, on VASP's structures and spins, in units of e. They are usually much smaller than formal charges.", "by_the_cell's_charge": {"+1": {"guest": 1.18, "atom_that_it_replaces": 0.84, "nearest_neighbours": [{"element": "Se", "count": 4, "mean_charge": -0.81, "in_the_perfect_crystal": -0.84}]}}}, "second_code": {"method": "Our DFT code repeated the stable states in r²SCAN as single points on VASP's structures and spins, with its own PAW files and its own energies of the elements. It then searched each for a lower electronic state, with the spin free and the atoms held. The structures, the band edges, any change in a larger supercell and any hydrogen-like estimate are taken from the first calculation, so those aren't checked.", "formation_energy_from_the_elements_in_mid_gap": {"VASP_eV": 0.43, "dft_eV": 0.43, "difference_as_percent": 0.5}, "search_by_charge": {"+1": "It found no state more than 0.05 eV lower."}}}, "HSE06": {"method": {"name": "HSE06 supercell at one k-point, with the atoms relaxed from where r²SCAN left them after a search in PBEsol, and corrected for its size, with r²SCAN's changes of energy in a larger supercell of 128 atoms", "program": "Our DFT code, after the semilocal runs in VASP 6.6.1, with our own scripts for the search, the relaxations and the size correction", "known_error": "As it's run here, 19 levels of single donors were 0.10 eV from measured ones on average, or 32% of their mean depth. It gave no value for 1 more, which may be the harder ones. The tests of the method as it's run here weren't blind: the calculation, and our rules for which values count, were refined after results on those cases had been seen, though nothing was fitted to them. With an earlier build of VASP, no larger supercell and the atoms held, a blind test missed our pass mark on 20 donors, whose depths were 0.13 eV from measured ones on average (59% of the mean depth)."}, "values": {"host_band_gap_eV": 2.42, "stable_charges": [1, 0], "transition_levels": [{"charges": "+1/0", "rests_on": "a hydrogen-like model with r²SCAN's band mass", "above_valence_band_eV": 2.4, "below_conduction_band_eV": 0.02, "kind": "shallow donor"}]}}, "DD-RSH-CAM": {"method": {"name": "DD-RSH-CAM supercell at one k-point, with the atoms relaxed from where r²SCAN left them after a search in PBEsol, and corrected for its size, with r²SCAN's changes of energy in a larger supercell of 128 atoms", "program": "Our DFT code, after the semilocal runs in VASP 6.6.1, with our own scripts for the search, the relaxations and the size correction", "known_error": "As it's run here, 20 levels of single donors were 0.15 eV from measured ones on average, or 50% of their mean depth, and mostly too deep. The tests of the method as it's run here weren't blind: the calculation, and our rules for which values count, were refined after results on those cases had been seen, though nothing was fitted to them. With an earlier build of VASP, no larger supercell and the atoms held, a blind test missed our pass mark on 17 donors, whose depths were 0.19 eV from measured ones on average (79% of the mean depth)."}, "values": {"host_band_gap_eV": 3.08, "stable_charges": [1, -1], "further_charges_may_be_stable": true, "transition_levels": [{"charges": "+1/-1", "above_valence_band_eV": 3.04, "below_conduction_band_eV": 0.04}]}}}, "agreement": "The functionals r²SCAN, HSE06 and DD-RSH-CAM agree that this defect can turn positive (a donor level), but not on whether it can also turn negative (an acceptor level): in r²SCAN and HSE06 it is stable at a charge of +1 and 0; in DD-RSH-CAM at +1 and −1. A level counts here however deep it is, and needn't dope the crystal. Further charges may be stable in DD-RSH-CAM. The one level that can be compared is (+1/0): r²SCAN and HSE06 make it shallow by the same hydrogen-like model, and differ by under 1% of the gap. These results aren't independent: the hybrids start from r²SCAN's structures and spins, or from each other's, and try no other charge, and r²SCAN takes HSE06's band edges.", "formation_energy_from_the_elements_in_mid_gap": {"about": "The guest comes from its element at 0 K, and any atom that it replaces returns to its own, so no compound limits their chemical potentials. The Fermi level is in the middle of HSE06's gap, and each method has its own lowest charge there. The elements have r²SCAN's structures and magnetic orders in each method, but for weak moments and moves worth under 0.05 eV, and any change that r²SCAN found in a larger supercell is added in each. Unless it's noted otherwise, the r²SCAN and rev-vdW-DF2 values are VASP's, shifted by our DFT code's difference from it on single points in r²SCAN. The HSE06 value comes from the same code and supercells as its levels, with no dispersion forces. The rev-vdW-DF2 value comes from single points in VASP on r²SCAN's structures and spins, at each charge within 0.5 eV of the lowest in r²SCAN. HSE06's and rev-vdW-DF2's formation energies haven't been checked against measurements.", "r²SCAN": {"program": "VASP, shifted towards our DFT code", "charge": 1, "energy_eV": 0.43}, "HSE06": {"program": "our DFT code", "charge": 1, "energy_eV": 0.57, "by_charge_with_fermi_level_at_valence_band_top_eV": {"+1": -0.64}}, "rev-vdW-DF2": {"program": "VASP, shifted towards our DFT code", "charge": 1, "energy_eV": 0.59}, "agreement": {"on_the_sign": "they agree", "spread_eV": 0.16, "spread_as_percent_of_the_mean_size": 30}}, "explaining_quantities": {"about": "These are for the first supercell, and the charges that came out stable, except those whose energy is only an estimate. Each functional relaxes from the last one's structure, and stops once it's predicted to gain under 8 meV more (16 in r²SCAN, after its first step), so distances may be a few hundredths of an Å off its own minimum, or still the last one's. One k-point can split bonds that should be equal, by as much as 6% for a soft centre in a narrow gap, and so a splitting of that size doesn't show a real distortion. A guest's move off its site may be false too. Orbitals are Kohn–Sham ones at the supercell's one k-point, which misses the band edges, and count from that functional's own valence-band top with no correction for the cell's charge, so they aren't transition levels. The nearest atoms needn't all be bonded.", "host_band_edges_on_r²SCAN's_structure_with_the_mean_potentials_aligned": {"r²SCAN": {"valence_band_top_eV": 0.0, "conduction_band_bottom_eV": 1.86}, "HSE06": {"valence_band_top_eV": -0.34, "conduction_band_bottom_eV": 2.08}}, "host_static_permittivity_in_r²SCAN_principal_values": [9.5, 9.5, 9.5], "r²SCAN": {"moments_and_shares": "within VASP's atomic spheres", "nearest_atoms_of_the_replaced_atom_Å": {"Se": [2.45, 2.45, 2.46, 2.46]}, "by_charge": {"+1": {"nearest_atoms_Å": {"Se": [2.55, 2.56, 2.57, 2.57]}, "guest_off_its_site_Å": 0.03, "largest_move_of_a_host_atom_Å": 0.13, "the_cell's_moment_μB": 0, "highest_filled_orbital": {"eV": -0.13, "percent_on_the_guest": 0}, "lowest_empty_orbital": {"eV": 2.64, "percent_on_the_guest": 22}}}}, "HSE06": {"moments_and_shares": "Hirshfeld's and Voronoi's, in our DFT code", "nearest_atoms_of_the_replaced_atom_Å": {"Se": [2.45, 2.45, 2.46, 2.46]}, "by_charge": {"+1": {"nearest_atoms_Å": {"Se": [2.59, 2.59, 2.59, 2.59]}, "guest_off_its_site_Å": 0.02, "largest_move_of_a_host_atom_Å": 0.16, "the_cell's_moment_μB": 0, "highest_filled_orbital": {"eV": -0.17, "percent_on_the_guest": 0}, "lowest_empty_orbital": {"eV": 3.19, "percent_on_the_guest": 21}}}}, "DD-RSH-CAM": {"moments_and_shares": "Hirshfeld's and Voronoi's, in our DFT code", "nearest_atoms_of_the_replaced_atom_Å": {"Se": [2.45, 2.45, 2.46, 2.46]}, "by_charge": {"+1": {"no_atom_moved_in_this_functional": true, "nearest_atoms_Å": {"Se": [2.55, 2.56, 2.57, 2.57]}, "guest_off_its_site_Å": 0.03, "largest_move_of_a_host_atom_Å": 0.13, "the_cell's_moment_μB": 0, "highest_filled_orbital": {"eV": -0.18, "percent_on_the_guest": 0}, "lowest_empty_orbital": {"eV": 3.84, "percent_on_the_guest": 20}}, "-1": {"nearest_atoms_Å": {"Se": [2.72, 2.72, 2.72], "Zn": [3.05, 3.05, 3.06]}, "guest_off_its_site_Å": 1.37, "largest_move_of_a_host_atom_Å": 0.41, "the_cell's_moment_μB": 0, "highest_filled_orbital": {"eV": 2.04, "percent_on_the_guest": 33}, "lowest_empty_orbital": {"eV": 4.23, "percent_on_the_guest": 2}}}}}, "structure": {"host": {"relaxed_in": "r²SCAN", "relaxed_by": "our DFT code", "cell": {"a": 5.667}, "sites": [["Zn", "4a", 0, 0, 0], ["Se", "4c", 0.25, 0.25, 0.25]], "starting_structure": "a measured one from the Crystallography Open Database"}, "defect_in_r²SCAN": {"supercell_vectors_Å": [[-8.5, 0.0, 8.5], [0.0, 8.5, 8.5], [-8.5, 8.5, 0.0]], "the_16_nearest_atoms_from_the_guest_by_charge_Å": {"+1": [["Se", -1.49, 1.45, -1.49], ["Se", 1.49, 1.44, 1.5], ["Se", -1.46, -1.51, 1.47], ["Se", 1.47, -1.51, -1.46], ["Zn", 0.04, 2.85, -2.87], ["Zn", 2.88, 2.84, -0.03], ["Zn", -2.88, 2.85, 0.04], ["Zn", -0.03, 2.85, 2.88], ["Zn", 2.87, 0.0, -2.86], ["Zn", -2.86, 0.0, 2.87], ["Zn", -2.87, -0.07, -2.87], ["Zn", 2.88, -0.07, 2.88], ["Zn", -2.86, -2.89, -0.03], ["Zn", -0.03, -2.9, -2.86], ["Zn", 2.87, -2.89, 0.04], ["Zn", 0.04, -2.9, 2.87]]}}}, "notes": {"on all the methods": ["Charges from +1 to −1 were calculated, in a supercell of 54 atoms whose images lie 12.0 Å apart. There, at one mean-value k-point, away from Γ, VASP relaxed 35 defect structures with PBEsol, and then, with r²SCAN, the best at each charge that the defect held. A relaxation stops, often at its first step in the second functional, once it is predicted to gain under 4 meV more in the first or 8 meV in the second (16 after its first step), and that gain is counted. One that runs out of steps may have up to 50 meV left. The size correction (after Kumagai and Oba) uses a static permittivity of 9.5. Of the structures in PBEsol, 20 began from random distortions, at charges of +1, 0 and −1. Where PBEsol left other forms near the best there, the lowest few were relaxed in r²SCAN too. Last, three in PBEsol began from the best structure of a nearby charge. That stage found no clearly lower state that is counted.", "Only the nearest neighbours are listed, so longer bonds may be left out.", "Every value leaves out spin–orbit coupling, which in r²SCAN narrows the host's gap by 0.12 eV (7%).", "The host was relaxed with its symmetry kept. On a coarser k-mesh that both codes took, VASP's gap with the supercell's PAW files differs from our DFT code's in HSE06 by −0.020 eV (−0.8%), and in DD-RSH-CAM by −0.033 eV (−1.1%).", "DD-RSH-CAM's share of exact exchange comes from the electronic permittivity in r²SCAN, and wasn't made self-consistent. Fitted to the screening in the random-phase approximation on r²SCAN's bands, its inverse range is 1.23 Å⁻¹.", "The search can still miss a lower structure. In 91 settled defects of a random sample, twelve further random starting structures at each charge that they held lowered the least energy at some Fermi level by over 0.1 eV in 11, in r²SCAN's first supercell. The median of those falls was 0.4 eV (17% of the gap), and the largest 1.9 eV. Counting unstable charges too, 27 of 424 states fell by over 0.1 eV. This record's values include no such further random structures.", "To scale any error here, 0.1 eV is 4.1% of this crystal's gap in HSE06. The tests and other runs of ours that the methods' notes cite mostly used earlier builds of the programs."], "on r²SCAN": ["Aligned by the mean electrostatic potential, HSE06's valence-band top lies 0.34 eV below r²SCAN's, and its conduction-band bottom 0.22 eV above r²SCAN's, whose gap is 1.86 eV with the supercell's settings. Unless it is said below, a deep level stays put while those edges move, so its depth changes by that edge's shift.", "With r²SCAN, VASP also relaxed the states that are stable or nearly so in a larger supercell, of 128 atoms whose images lie 16.0 Å apart, and corrected them likewise. That changed their energies by −0.01 eV at +1 and −0.10 eV at 0. The results include those changes, while the structures are the first cell's. Any other charge takes the change of the nearest one that was repeated. Counting from the valence-band top, the first cell alone gave (+1/0) shallow, about 0.021 eV from the conduction-band bottom by a hydrogen-like model.", "The level (+1/0) is shallow: no deeper state of its electron was found by a search that began in PBEsol, and a hydrogen-like model with a calculated band mass of 0.14 free-electron masses binds it by roughly 0.021 eV. No negative state was found to be stable in the gap (though the crossing (+1/−1) lies only 0.17 eV inside the conduction band).", "At a charge of +1, it has 4 Se at 2.56 Å, where Zn had 4 Se at 2.45 Å.", "At a charge of −1 it or the atoms near it can rearrange, but the best such structure that was found misses being stable by 0.35 eV where it comes nearest: it has 3 Se at 2.72 Å and 3 Zn at 3.04 Å, where Zn had 4 Se at 2.45 Å (of which 1 Se is now 3.51 Å away), and lies 1.4 Å off the site.", "With the Fermi level less than 1.12 eV above the valence-band top its energy is below zero, so it would form until it had pushed the Fermi level back.", "HSE06 often makes so wide a gap too narrow, by a few tenths of an eV or, in the widest, by over 2 eV, so levels may lie further from one edge or both than is given, and one just inside the true gap may be missed. The edges' error also passes into the formation energies of charged states, and of those with a shallow or localised carrier.", "The chemical potentials rest on energies at 0 K in r²SCAN, by our DFT code, of the elements, the host and any competing phases, each relaxed within its symmetry and searched for lower magnetic states in small cells. Those phases were picked from lists of known and predicted crystals by earlier calculations and learned potentials' estimates, so one may have been missed. Unmeasured cells that seem to be only the host with a little of the guest weren't counted.", "The formation energy depends only on the difference between the two chemical potentials, and other pairs may give the same."], "on HSE06": ["Our DFT code then relaxed the perfect cell and three of the defect's structures in HSE06, on the same lattice. The perfect cell's atoms hardly moved. The valence-band top is the perfect cell's highest level, moved by HSE06's step from its k-point to the true top, and the gap of 2.4 eV is HSE06's by our DFT code.", "At each structure's end our DFT code searched for a lower electronic state, with the net spin free. The atoms were held in that search, so it can miss a state that is lower only once they have moved. For the states that count it found none more than 0.03 eV lower.", "With r²SCAN, VASP also relaxed the states that are stable or nearly so in a larger supercell, of 128 atoms whose images lie 16.0 Å apart, and corrected them likewise. That changed their energies by −0.01 eV at +1 and −0.10 eV at 0. HSE06 wasn't run in that cell, and its energies at those charges are given the same changes. Any other charge takes the change of the nearest one that was repeated.", "As the Fermi level rises through the gap, the defect's charge goes from +1 to 0. (+1/0) is shallow: no deeper state of its electron was found, and a hydrogen-like model with a calculated band mass of 0.14 free-electron masses binds it by roughly 0.021 eV. No negative state was found to be stable in the gap (though the crossing (+1/−1) lies only 0.24 eV inside the conduction band).", "Counting from the valence-band top, the study from r²SCAN's energies, in the same gap, has (+1/0) shallow, about 0.021 eV from the conduction-band bottom by a hydrogen-like model.", "At a charge of +1, it has 4 Se at 2.59 Å, where Zn had 4 Se at 2.45 Å.", "At a charge of −1 it can rearrange, but the best such structure that was found misses being stable by 0.50 eV where it comes nearest: it has 3 Se at 2.73 Å and 3 Zn at 3.04 Å, where Zn had 4 Se at 2.45 Å (of which 1 Se is now 3.47 Å away), and lies 1.4 Å off the site.", "The defect's own relaxation in HSE06 gained 0.00 eV at +1, 0.01 eV at 0 and 0.00 eV at −1.", "A shallow level's depth isn't the hybrid's own, since the model takes the mass and permittivity that the study in r²SCAN used. HSE06 often makes so wide a gap too narrow, by a few tenths of an eV or, in the widest, by over 2 eV, so levels may lie further from one edge or both than is given, and one just inside the true gap may be missed."], "on DD-RSH-CAM": ["Our DFT code then relaxed the perfect cell and three of the defect's structures in DD-RSH-CAM, on the same lattice. The perfect cell's atoms hardly moved. The valence-band top is the perfect cell's highest level, moved by DD-RSH-CAM's step from its k-point to the true top, and the gap of 3.1 eV is DD-RSH-CAM's by our DFT code. DD-RSH-CAM's share of exact exchange falls from 100% at short range to 16% at long range, which is the inverse of the crystal's electronic permittivity, and is half way between at 0.4 Å.", "At each structure's end our DFT code searched for a lower electronic state, with the net spin free. The atoms were held in that search, so it can miss a state that is lower only once they have moved. For the states that count it found none more than 0.03 eV lower.", "With r²SCAN, VASP also relaxed the states that are stable or nearly so in a larger supercell, of 128 atoms whose images lie 16.0 Å apart, and corrected them likewise. That changed their energies by −0.01 eV at +1 and −0.10 eV at 0. DD-RSH-CAM wasn't run in that cell, and its energies at those charges are given the same changes. Any other charge takes the change of the nearest one that was repeated.", "As the Fermi level rises through the gap, the defect's charge goes from +1 to −1. (+1/−1) lies 3.04 eV above the valence-band top and 0.04 eV below the conduction-band bottom. It takes more than one electron at once, but there the charge 0 lies 0.02 eV higher by a hydrogen-like estimate, so near that a negative U isn't shown.", "Counting from the valence-band top, the study from r²SCAN's energies, in HSE06's gap of 2.4 eV, has (+1/0) shallow, about 0.021 eV from the conduction-band bottom by a hydrogen-like model.", "At a charge of +1, it has 4 Se at 2.56 Å, where Zn had 4 Se at 2.45 Å. At a charge of −1, it has 3 Se at 2.72 Å and 3 Zn at 3.05 Å, where Zn had 4 Se at 2.45 Å (of which 1 Se is now 3.41 Å away), and lies 1.4 Å off the site.", "The defect's own relaxation in DD-RSH-CAM gained 0.00 eV at +1, 0.02 eV at 0 and 0.02 eV at −1.", "A charge of 0 came out stable in r²SCAN, and here its energy is only an estimate, so the level that skips it may be false.", "The level (+1/−1) lies so near the conduction-band bottom that the charge −1 may not be stable."]}, "run_times": ["HSE06 single point, with a search for lower states, in our DFT code (54 atoms): 165 s on 8 vCPUs (AMD EPYC).", "HSE06 relaxation, with a search for lower states, in our DFT code, 4 runs (54 atoms): 67 to 893 s each on 8 vCPUs (AMD EPYC, Intel Xeon).", "HSE06 band edges of the host in our DFT code (2 atoms): 4 s on 16 vCPUs (AMD EPYC).", "DD-RSH-CAM single point, with a search for lower states, in our DFT code (54 atoms): 207 s on 8 vCPUs (AMD EPYC).", "DD-RSH-CAM relaxation, with a search for lower states, in our DFT code, 4 runs (54 atoms): 143 to 1,257 s each on 8 vCPUs (AMD EPYC, Intel Xeon).", "DD-RSH-CAM band edges of the host in our DFT code (2 atoms): 8 s on 16 vCPUs (AMD EPYC).", "HSE06 single point of a reference in our DFT code, 2 runs (1 to 2 atoms): 15 s each on 8 vCPUs (AMD EPYC).", "r²SCAN single point, with a search for lower states, in our DFT code, 2 runs (54 atoms): 35 to 38 s each on 8 vCPUs (AMD EPYC).", "r²SCAN single point of a reference in our DFT code, 2 runs (1 to 2 atoms): 4 to 12 s each on 8 vCPUs (AMD EPYC, Intel Xeon)."]}